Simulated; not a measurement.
{"molecule": "GeMe3Cl", "what": "The cross section and rate for the ionisation of chlorotrimethylgermane by electrons, with its polarisability, in the gas", "formula": "C3H9ClGe", "ligands": {"Me": "methyl"}, "about": "Each species is calculated as one molecule in vacuum, in its lowest form found. Molecules are chosen to fill series, and some have never been made.", "series": ["The ions of MMe3Cl, in the gas", "The ions of GeClX3, in the gas", "The ions of GeMe3X, in the gas", "The ions of GeMeₙCl, in the gas", "The ions of GeMe₄₋ₙClₙ, in the gas"], "method": {"structure": "The lowest form found of the neutral, a singlet, from starts that the learned potential OrbMol-v2 proposed. It was relaxed in ωB97X-D3(BJ), in PySCF.", "cross_section": "The binary-encounter-Bethe (BEB) model of Kim and Rudd (Phys. Rev. A 50, 3954), a formula with no fitted constant, on the binding and kinetic energies of Hartree–Fock orbitals from PySCF 2.15.1. Those are in def2-TZVP. The level with the largest share (96%) of the orbital that ωB97X-D3(BJ)'s ion lacks is moved to ωB97M-V's vertical ionisation energy, as is any that lies above that, and the others keep Hartree–Fock's energies, which are often too deep. The rates depend strongly on those levels, so they're rougher than the peak. It's the total over all the ions that a collision gives, but leaves out excitation followed by autoionisation. Orbitals of like energies are listed together. Atoms beyond Ne have that basis uncontracted, and SBKJC core potentials, after Huo and Kim (Chem. Phys. Lett. 319, 576). Ionisation from those cores is left out.", "on_G₀W₀'s_levels": "The same sum, on ωB97X-D3(BJ)'s orbitals in that basis, with their binding energies from PySCF's G₀W₀ (density-fitted, by analytic continuation), and with no level moved. Each estimates a band of the photoelectron spectrum, without spin–orbit coupling, though beyond about 20 eV a real band often breaks up into satellites. Levels that DFT puts deeper than 40 eV only keep DFT's energies, and are marked so. A level's make-up is Löwdin's, in the free atoms' orbitals.", "dipole_and_polarisability": "ωB97M-V without its VV10 term, in PySCF, with all electrons in x2c-TZVPPall and diffuse functions. The polarisability is the electronic part alone, from the dipole in small static fields."}, "checks_against_measurements": ["On 13 measured peak cross sections of main-group molecules (etchants, CO2 and halides of Si, Ga, Ge and Sn), BEB on Hartree–Fock's levels is off by a mean of 1.54 Å² (20.6%), and it misses the limits that were set beforehand (20% in values, 50% in their differences, and 85% of those with the right sign). Its mean signed error is -9.8%, and its largest is 3.71 Å². Its differences between related molecules are 38% off, and 10 of the 11 that are clearly not zero have the right sign. On those 13, BEB on G₀W₀'s levels is off by 22.7%, and misses the limits too. On 7 more (alcohols, oxides of nitrogen and C2H2), which are too few to judge, the two are off by 12.5% and 20.6%, or 16.1% and 19.5% with a rough value for SiMe4.", "The rates, and the cross sections away from the peak, aren't checked.", "On 240 measured photoelectron bands up to 20 eV, of 50 small closed-shell molecules with no metal (matched in order), G₀W₀ is off by a mean of 0.24 eV (1.6%) and at most 1.0 eV, which passes the limit of 3% that was set beforehand. On 58 measured first bands of closed shells, many with heavy atoms, G₀W₀ is off by a mean of 0.15 eV (1.3%) and at most 0.5 eV, which passes the limit of 3% that was set beforehand. Radicals' aren't checked.", "On 16 measured polarisabilities (of hydrides, halides, three metallocenes and OsO4), ωB97M-V is off by a mean of 0.31 Å³ (3.6%), which passes the limit of 6% that was set beforehand, as do its trends. It had no case like this one, so this counts as unchecked."], "vertical_ionisation_energy_eV": {"ωB97M-V": 10.29, "PBE0-D3(BJ)": 9.98, "r²SCAN-D4": 9.79, "B2GP-PLYP-D3(BJ)": 10.22, "CCSD(T)": 10.4}, "Hartree–Fock_orbitals_[binding_eV,kinetic_eV,electrons]": [[11.2, 26.8, 4, "moved to the ionisation energy"], [12.6, 23.8, 6], [15.1, 25.9, 6], [15.7, 23.9, 6], [18.0, 19.3, 2], [25.4, 32.9, 4], [26.4, 28.3, 2], [28.9, 14.1, 2], [305.4, 435.9, 6]], "BEB_cross_section_Å²": {"12 eV": 0.476, "15 eV": 1.91, "20 eV": 5.57, "30 eV": 10.7, "50 eV": 14.7, "70 eV": 15.3, "100 eV": 14.7, "200 eV": 11.4, "500 eV": 6.51, "1000 eV": 3.91}, "its_peak": {"eV": 70, "Å²": 15.3}, "BEB_rate_coefficient_for_Maxwellian_electrons_m³_per_s": {"kT = 2 eV": {"value": 3.1e-16, "with_the_methods'_highest_and_lowest_ionisation_energies": [2.9e-16, 3.9e-16]}, "kT = 3 eV": {"value": 2.8e-15, "with_the_methods'_highest_and_lowest_ionisation_energies": [2.7e-15, 3.2e-15]}, "kT = 5 eV": {"value": 1.9e-14, "with_the_methods'_highest_and_lowest_ionisation_energies": [1.9e-14, 2.1e-14]}, "kT = 10 eV": {"value": 1.1e-13, "with_the_methods'_highest_and_lowest_ionisation_energies": [1e-13, 1.1e-13]}}, "on_G₀W₀'s_levels": {"G₀W₀_levels_[binding_eV,kinetic_eV,electrons,make-up]": [[10.6, 27.1, 4, "53% Cl 3p, 35% C 2p"], [11.9, 24.5, 6, "48% Cl 3p, 29% C 2p"], [14.3, 26.5, 6, "59% C 2p, 38% H 1s"], [14.8, 24.0, 6, "57% C 2p, 32% H 1s"], [16.6, 20.0, 2, "40% C 2p, 26% Ge 4s"], [22.4, 33.8, 4, "52% C 2s, 37% H 1s"], [23.1, 28.1, 2, "44% C 2s, 29% H 1s"], [24.4, 14.2, 2, "75% Cl 3s"], [279.5, 435.5, 6, "99% C 1s", "DFT's"]], "BEB_cross_section_Å²": {"12 eV": 0.388, "15 eV": 2.21, "20 eV": 6.34, "30 eV": 11.9, "50 eV": 16.1, "70 eV": 16.7, "100 eV": 15.9, "200 eV": 12.2, "500 eV": 6.96, "1000 eV": 4.16}, "its_peak": {"eV": 68, "Å²": 16.7}, "BEB_rate_coefficient_for_Maxwellian_electrons_m³_per_s": {"kT = 2 eV": 3.3e-16, "kT = 3 eV": 3.1e-15, "kT = 5 eV": 2.2e-14, "kT = 10 eV": 1.2e-13}, "agreement": "Its first level, at 10.61 eV, is 3% above ωB97M-V's vertical ionisation energy without its spin–orbit shift. Its peak is 9% above that on Hartree–Fock's levels, and its rate at kT = 3 eV is 11% above theirs."}, "in_ωB97M-V": {"dipole_moment_D": 2.87, "mean_polarisability_Å³": 12.4}, "atoms_in_ωB97X-D3(BJ)_Å": "Ge 0.000 0.000 0.000; C -1.058 -1.544 0.509; H -1.421 -2.071 -0.388; H -1.925 -1.231 1.109; H -0.452 -2.241 1.106; C -1.039 1.344 -0.936; H -1.904 1.646 -0.329; H -0.421 2.233 -1.133; H -1.401 0.946 -1.897; C 1.624 -0.483 -0.945; H 2.230 0.412 -1.142; H 1.378 -0.962 -1.905; H 2.220 -1.185 -0.343; Cl 0.640 0.932 1.861", "run_times": ["ωB97X-D3(BJ) relaxations of a neutral species, with its vibrations, and its single points in four functionals and with spin–orbit coupling, and its ions at that structure, its Hartree–Fock orbitals and its dipole in small fields, in PySCF (14 atoms): 349 s on 8 vCPUs (AMD EPYC).", "ωB97X-D3(BJ) single points of a neutral and its cation, with the neutral's Hartree–Fock orbitals and G0W0 levels, in PySCF (14 atoms): 138 s on 4 vCPUs (Intel Xeon)."]}